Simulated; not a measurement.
{"formula": "Tl2Rh2NpS6", "space_group": "C2/m", "property": "refractive index and optical absorption", "method": {"name": "r²SCAN by independent particles, moved to HSE06's gap, without excitons, local fields, phonons or spin–orbit coupling", "program": "dft", "known_error": "We have no test on magnets, and in our tests on 54 other crystals with direct gaps over 1.2 eV, it missed the refractive index measured below the gap by 3% on average."}, "notes": ["Spin–orbit coupling, which is left out, splits a partly filled f shell, and may change the gap and this spectrum markedly.", "The onsets share the error of HSE06's gap. We have no test on such magnets, and in our tests on four magnetic dioxides of actinides HSE06 missed the measured gap by 0.3 eV on average.", "The remaining notes are on the crystal's structure and ground state.", "A partly filled 5f shell has several states in r²SCAN, and a calculation can end in one that is up to 0.1 eV per atom above the lowest, with another gap and another ranking of the magnetic orders.", "The ground state's moments on neptunium are the spins alone, without the orbital moments that spin–orbit coupling brings. The real moments on neptunium, and their order, may be quite different, or they may vanish.", "r²SCAN puts the filled 5f levels of neptunium too high and the empty ones too low, so the real gap may be much wider than r²SCAN's.", "r²SCAN can choose the wrong magnetic order, or give one to a crystal that really has none."], "caution": "Some of these results are doubtful; see the notes after them.", "structure": {"cell": {"a": 6.164, "b": 10.829, "c": 7.86, "beta": 103.35}, "sites": [["Tl", "4g", 0, 0.1554, 0], ["Rh", "4h", 0, 0.3339, 0.5], ["Np", "2c", 0, 0, 0.5], ["S", "4i", 0.3172, 0, 0.3175], ["S", "8j", 0.2362, 0.1839, 0.6821]], "relaxed_in": "r²SCAN", "starting_structure": "a calculated one from the Alexandria database"}, "values": {"refractive_index_at_long_wavelengths": 3.17, "electronic_permittivity": 10.1, "refractive_index_at_589_nm": 3.82, "refractive_index_at_589_nm_by_polarisation": {"at 4° from c": 3.69, "at 21° from a": 3.87, "at 15° from b": 3.92}, "birefringence_at_long_wavelengths": 0.049, "birefringence_at_589_nm": 0.234, "abbe_number": null, "onset_of_direct_absorption_at_1_per_μm_eV": 1.73, "onset_above_band_gap_eV": 0.3, "onset_of_direct_absorption_at_10_per_μm_eV": 1.94, "direct_absorption_at_589_nm_per_μm": 15, "efficiency_of_an_ideal_solar_cell_0.5_μm_thick_by_direct_absorption_percent": 23.2}, "ground_state": {"method": "r²SCAN", "program": "dft", "energy_above_hull_meV_per_atom": 14, "magnetic_order": "antiferromagnetic", "kind_of_order_is_decided_in_this_method": false}, "notes_on_the_results": {"notes": ["Every transition is moved up by 0.84 eV, which makes the least direct gap 1.55 eV, as in HSE06. The band gap in HSE06 is 1.44 eV, and without phonons nothing is absorbed between the two.", "The transition across r²SCAN's least direct gap is forbidden or nearly so: its Kane energy 2|p|²/m is under 0.01 eV. The first transition at that point whose mean Kane energy is 1 eV or more lies 1.49 eV higher.", "Some polarisation reaches 1 per μm at 1.69 eV, and at 1.78 eV all of them do, a spread of 0.09 eV. The first polarisation lies at 17° from b and the last at 7° from a, 87° apart.", "Up to 9 eV, the mean ε₂, smoothed by 0.1 eV, has a peak of 12 at 3.5 eV.", "Light of 589 nm lies above the direct gap, so the index there is the real part of a complex one, which we haven't tested and which can change fast with the wavelength. The mean index doesn't rise from 656 nm to 486, where it is 4.01 and 3.78, so it has no Abbe number.", "Sunlight (AM1.5G) offers 31.4 mA/cm² above the band gap of 1.44 eV, of which a film 500 nm thick on a mirror, with no reflection at its front, absorbs 22.3 by direct transitions. With only the radiative loss of a perfect absorber with that gap, a film's efficiency would be 23.2%. That is as uncertain as the absorption near the edge.", "The shift exceeds the gap that it corrects, so the strength of the absorption near the edge is uncertain. Where that absorption is strong, the index is uncertain too, even at long wavelengths. In a magnet one shift for all transitions is crude, and those within an ion's own shell, which colour many such crystals, are missing. With Tl and Np, spin–orbit coupling could lower the edge by anything from almost nothing to about 1.2 eV, and no value from this spectrum is corrected for that. If p, d or f levels of Tl and Np form a band edge, spin–orbit coupling mixes them, which can brighten a weak or forbidden transition, though not one that parity forbids, and can shrink the spread between polarisations. r²SCAN misplaces the f levels of Np, so the transitions from or to them are unreliable.", "The remaining notes are on the crystal's structure and ground state.", "The magnetic order is undecided, since the orders that were compared may have ended in different structures or states."]}, "run_times": {"this_property": ["HSE06 single point with band energies, 2 runs (22 atoms, 18 k-points, bands at 9 k-points, spin-polarised): 13 to 46 min each on 32 vCPUs (Intel Xeon).", "PBEsol+U single point, 2 runs (22 atoms, 8 k-points, spin-polarised): 30 to 81 s each on 4 vCPUs (Intel Xeon).", "PBEsol+U single point (22 atoms, 8 k-points, spin-polarised): 74 s on 16 vCPUs (Intel Xeon).", "PBEsol+U search for the lowest filling of the orbitals (22 atoms, 8 k-points, spin-polarised, light settings): 11 min on 4 vCPUs (Intel Xeon).", "r²SCAN single point with independent-particle optics, with its SCF unconverged (22 atoms, 90 k-points, 139 empty bands, spin-polarised): 7.3 min on 16 vCPUs (Intel Xeon).", "r²SCAN single point with independent-particle optics (22 atoms, 90 k-points, 139 empty bands, k·p interpolation between the k-points, spin-polarised): 30 min on 32 vCPUs (Intel Xeon).", "r²SCAN single point with independent-particle optics (22 atoms, 90 k-points, 1 k-point for the optics, 76 empty bands, spin-polarised): 13 min on 16 vCPUs (Intel Xeon).", "Together these used 54 vCPU-hours."]}}